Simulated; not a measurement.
{"formula": "La4NS3", "space_group": "Cmmm", "property": "relaxed structure and formation energy", "method": {"name": "r²SCAN", "program": "dft", "known_error": "On compounds other than oxides and halides in our tests, it missed measured formation enthalpies by 0.06 eV per atom and volumes by 1.6% on average. Its competing phases and elements may have used any of our builds. Put on one zero, their energies agreed within 0.13 meV per atom in nine of ten, but about one magnetic run in fifty ended in another state."}, "notes": ["A learned potential took the relaxation's first steps, and DFT finished it. No distortion of lower symmetry was looked for, except any that an order of spins or orbitals brings, so the crystal may be unstable against one.", "The hull is built from a list of measured and predicted phases of these elements, in the same method. Most of those were relaxed by a learned potential and then loosely by DFT, which in a few left the potential's cell as it was.", "The states at the Fermi level are averaged over about 0.1 eV.", "A label such as La1 counts that element's sites, in the structure's order.", "The formation energy is relative to double hcp La, N₂ molecules and orthorhombic S₈.", "Our list of phases has no other structure of this formula, so none was compared."], "values": {"formation_energy_eV_per_atom": -2.181, "energy_above_hull_meV_per_atom": 35, "cohesive_energy_eV_per_atom": 5.85, "band_gap_eV": 0.0, "states_at_fermi_level_per_eV_per_atom": 0.43, "unenhanced_sommerfeld_coefficient_mJ_per_K2_per_mol_of_atoms": 1.02, "density_g_per_cm3": 5.8, "volume_Å3_per_atom": 23.82, "magnetic_order": "none", "dimensions_of_bonding": 3, "is_polar": false, "nearest_neighbours_Å": {"La–N": 2.68, "La–S": 2.88}, "neighbours": {"La1": "2 N at 2.70 Å, 4 S (2 at 2.89 and 2 at 3.06 Å) and 7 La (1 at 3.62, 4 at 3.81 and 2 at 4.02 Å) [LaN₂S₄ octahedron, angles 82 to 96°]", "La2": "1 N at 2.68 Å, 5 S (4 at 2.88 and 1 at 3.08 Å) and 8 La (4 at 3.81, 2 at 4.02 and 2 at 4.14 Å) [LaNS₅ octahedron, angles 86 to 94°]", "N": "6 La (2 at 2.68 and 4 at 2.70 Å)", "S1": "6 La (4 at 3.06 and 2 at 3.08 Å)", "S2": "6 La (4 at 2.88 and 2 at 2.89 Å)"}, "lowest_mixture_of_other_formulas": [{"formula": "LaS", "space_group": "Fm-3m", "share_of_atoms": 0.625, "formation_energy_eV_per_atom": -2.435, "structure_is_from": "the Materials Project"}, {"formula": "La3N2S", "space_group": "P-3m1", "share_of_atoms": 0.375, "formation_energy_eV_per_atom": -1.852, "structure_is_from": "OQMD"}], "energy_above_that_mixture_meV_per_atom": 35}, "structure": {"cell": {"a": 8.234, "b": 11.515, "c": 4.019}, "sites": [["La", "4g", 0.2804, 0, 0], ["La", "4j", 0, 0.2672, 0.5], ["N", "2c", 0.5, 0, 0.5], ["S", "2d", 0, 0, 0.5], ["S", "4e", 0.25, 0.25, 0]], "relaxed_in": "r²SCAN", "before_relaxation": {"source": "a calculated one from the Alexandria database", "space_group": "Cmmm", "cell": {"a": 8.235, "b": 11.502, "c": 4.01}, "sites": [["La", "4g", 0.2802, 0, 0], ["La", "4j", 0, 0.2666, 0.5], ["N", "2c", 0.5, 0, 0.5], ["S", "2d", 0, 0, 0.5], ["S", "4e", 0.25, 0.25, 0]]}}, "notes_on_the_results": {"notes": ["Through its 2 N and 4 S, La1 shares edges with 12 La, and corners with 6 La (La–N/S–La 180°). Through its 1 N and 5 S, La2 shares edges with 12 La, and corners with 6 La (La–N/S–La 180°).", "No lower state came from starting with parallel spins."]}, "run_times": {"relaxation_and_ground_state": ["The learned potential PET-MAD, first guess at the structure, which DFT may not use (8 atoms): 14 s on 4 vCPUs (AMD EPYC).", "r²SCAN single point, 5 runs (8 atoms): from 10 s (180 k-points, light settings) to 17 s (432 k-points) on 4 vCPUs (AMD EPYC), summing to 70 s.", "r²SCAN relaxation (8 atoms, 224 k-points, 4 steps): 9 s on 16 vCPUs (AMD EPYC).", "r²SCAN single point with band energies (8 atoms, 240 k-points, bands at 185 k-points): 10 s on 16 vCPUs (AMD EPYC).", "Together these used 11 vCPU-minutes."]}}